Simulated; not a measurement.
{"formula": "BaBi2O4", "space_group": "C2/m", "property": "Raman spectrum", "method": {"name": "harmonic modes at Γ, from force constants by displacements in r²SCAN+rVV10, and Born charges and Raman tensors by perturbation theory in r²SCAN, with Placzek's formula for a powder's areas at 532 nm and 300 K, off resonance", "program": "The DFT code, with our own scripts for the modes, their symmetries and their areas", "known_error": "In our tests on 40 insulators, half of 110 measured Raman lines were met within 1.4%, and nine in ten within 7%; the line of largest area was the one that is measured strongest in 8 of 10 crystals (whose spectra we took from memory), and no efficiency was set against a measured one."}, "notes": ["Strongest means of largest area. Widths aren't calculated, and a narrow line may stand taller.", "Only a few kinds of bond are examined in naming a mode's motion, so it may also stretch others.", "The vibrations are calculated without spin–orbit coupling, which can shift them with such heavy atoms.", "The remaining notes are on the crystal's structure and ground state.", "Without spin–orbit coupling, a wide gap in r²SCAN+rVV10 of an oxide of Bi is typically within about 10% of the measured edge of absorption.", "With spin–orbit coupling a gap in r²SCAN+rVV10 is usually too narrow, so it needn't be nearer the real one than the gap without."], "caution": "Some of these results are doubtful; see the notes after them.", "values": {"lines_allowed_by_symmetry": 21, "strongest_line_cm-1": 141, "strongest_line_percent_of_area": 27, "strongest_line_efficiency_1e-9_per_cm_per_sr": 610, "total_efficiency_1e-9_per_cm_per_sr": 2300, "lines": [{"frequency_cm-1": 38, "symmetry": "Ag", "area_percent_of_strongest": null, "kinetic_energy_and_motion": "Bi 88%"}, {"frequency_cm-1": 44, "symmetry": "Bg", "area_percent_of_strongest": null, "kinetic_energy_and_motion": "Bi 94%"}, {"frequency_cm-1": 59, "symmetry": "Ag", "area_percent_of_strongest": 14, "kinetic_energy_and_motion": "Bi 69%, O 22%"}, {"frequency_cm-1": 68, "symmetry": "Bg", "area_percent_of_strongest": 1, "kinetic_energy_and_motion": "Bi 87%"}, {"frequency_cm-1": 72, "symmetry": "Ag", "area_percent_of_strongest": 34, "kinetic_energy_and_motion": "Bi 52%, Ba 39%"}, {"frequency_cm-1": 102, "symmetry": "Ag", "area_percent_of_strongest": 1, "kinetic_energy_and_motion": "Ba 50%, Bi 44%"}, {"frequency_cm-1": 113, "symmetry": "Bg", "area_percent_of_strongest": "<1", "kinetic_energy_and_motion": "Ba 87%"}, {"frequency_cm-1": 133, "symmetry": "Ag", "area_percent_of_strongest": 12, "kinetic_energy_and_motion": "Ba 72%, O 18%"}, {"frequency_cm-1": 141, "symmetry": "Ag", "area_percent_of_strongest": 100, "kinetic_energy_and_motion": "Bi 79%, O 16%"}, {"frequency_cm-1": 167, "symmetry": "Ag", "area_percent_of_strongest": 31, "kinetic_energy_and_motion": "O 59%, Bi 23%, Ba 18%"}, {"frequency_cm-1": 188, "symmetry": "Bg", "area_percent_of_strongest": 4, "kinetic_energy_and_motion": "O 94%; stretches Bi–O"}, {"frequency_cm-1": 198, "symmetry": "Ag", "area_percent_of_strongest": 3, "kinetic_energy_and_motion": "O 95%"}, {"frequency_cm-1": 237, "symmetry": "Ag", "area_percent_of_strongest": 14, "kinetic_energy_and_motion": "O 94%"}, {"frequency_cm-1": 253, "symmetry": "Bg", "area_percent_of_strongest": 2, "kinetic_energy_and_motion": "O 98%"}, {"frequency_cm-1": 304, "symmetry": "Bg", "area_percent_of_strongest": 9, "kinetic_energy_and_motion": "O 98%"}, {"frequency_cm-1": 313, "symmetry": "Ag", "area_percent_of_strongest": 4, "kinetic_energy_and_motion": "O 93%"}, {"frequency_cm-1": 457, "symmetry": "Ag", "area_percent_of_strongest": 4, "kinetic_energy_and_motion": "O 94%; stretches Bi–O"}, {"frequency_cm-1": 488, "symmetry": "Bg", "area_percent_of_strongest": "<1", "kinetic_energy_and_motion": "O 100%; stretches Bi–O"}, {"frequency_cm-1": 494, "symmetry": "Ag", "area_percent_of_strongest": 37, "kinetic_energy_and_motion": "O 97%; stretches Bi–O"}, {"frequency_cm-1": 585, "symmetry": "Ag", "area_percent_of_strongest": 9, "kinetic_energy_and_motion": "O 94%; stretches Bi–O"}, {"frequency_cm-1": 662, "symmetry": "Ag", "area_percent_of_strongest": 92, "kinetic_energy_and_motion": "O 94%; stretches Bi–O"}], "optical_modes_by_where_symmetry_allows_them": {"Raman": "14Ag + 7Bg", "infrared": "6Au + 12Bu"}, "mean_electronic_permittivity": 4.69}, "structure": {"cell": {"a": 19.614, "b": 4.425, "c": 6.076, "beta": 91.65}, "sites": [["Ba", "4i", 0.232, 0, 0.2672], ["Bi", "4i", 0.0993, 0, 0.8142], ["Bi", "4i", 0.4296, 0, 0.736], ["O", "4i", 0.0843, 0, 0.165], ["O", "4i", 0.2022, 0, 0.8403], ["O", "4i", 0.3367, 0, 0.5785], ["O", "4i", 0.4033, 0, 0.0739]], "relaxed_in": "r²SCAN+rVV10", "starting_structure": "a calculated one, made by putting other elements into a structure from the Materials Project or the Crystallography Open Database and relaxing it with the learned potential PET-OMat"}, "ground_state": {"method": "r²SCAN+rVV10", "program": "dft", "energy_above_hull_meV_per_atom": 0, "magnetic_order": "none"}, "notes_on_the_results": {"notes": ["Its lines under 50 cm⁻¹ aren't counted among the strongest, in the shares or in the efficiencies. They lie close to the laser's own line, and their areas go nearly as the inverse square of an unsure frequency. As calculated, and in percent of the strongest line above 50 cm⁻¹, those areas are 8 at 38 and 13 at 44 cm⁻¹.", "The line at 662 cm⁻¹ is 92% as strong as the strongest, so a small error could make them change places.", "In the vibration at 141 cm⁻¹, with the largest move of an atom taken as 0.1 Å, the first-order changes of length include 0.00 to +0.03 Å for Bi–O (2.02 to 2.32 Å long, and changing most at 2.16) and −0.04 to +0.01 Å for Ba–O (2.64 to 2.95 Å long, and changing most at 2.75).", "For the three strongest lines above 50 cm⁻¹, the sites with at least 15% of the kinetic energy are: Bi1 (44%) and Bi2 (35%) in the Ag line at 141 cm⁻¹; O2 (54%) and O3 (39%) in the Ag line at 662 cm⁻¹; O4 (79%) in the Ag line at 494 cm⁻¹. An element's sites are numbered in the structure's order.", "A separate calculation of its harmonic spectrum, by frozen waves, found no imaginary mode at its own wavevectors.", "The remaining notes are on the crystal's structure and ground state.", "The crystal's relaxation moved far from the starting structure."]}, "run_times": {"this_property": ["r²SCAN+rVV10 finite-difference Γ-point phonons with their ground state (14 atoms, 36 k-points): 69 s on 16 vCPUs (AMD EPYC).", "r²SCAN DFPT permittivity and Born charges with their ground state (14 atoms, 36 k-points, further k-points of its own for the field's response): 69 s on 4 vCPUs (Intel Xeon Platinum 8259CL).", "r²SCAN DFPT Raman tensors and χ⁽²⁾ with their ground state (14 atoms, 15 k-points, 40-point k-mesh for the density and further k-points of its own for the field's response): 2.8 min on 16 vCPUs (AMD EPYC).", "Together these used 68 vCPU-minutes."]}}